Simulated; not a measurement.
{"formula": "Ba5Sn2", "space_group": "Ibam", "property": "orbital make-up of the electronic states", "method": {"name": "r²SCAN, with Löwdin's projections of the states", "program": "our DFT code", "known_error": "In our tests on 61 crystals, our DFT code and VASP agreed within 0.05 eV on a centre and 1 point on a share nine times in ten, but another choice of orbitals often changes a share by 10 to 60% of itself, and typically moves a centre by 0.1 eV, or by 0.3 for an early metal's d and 0.7 for a metal's p."}, "notes": ["Our DFT code projects the states on free atoms' orbitals, made orthogonal by Löwdin's method, and our own script averages over energy, so counts and shares are approximate.", "A shell's centre is the mean energy of the middle 80% of its filled states, over all its element's atoms, and its marks are the means around their 10% and 90% points. Its count includes its share of the bonds, so a formally empty shell has one too.", "Energies are from the Fermi level, and states are counted down to −17 eV. A shell may have gaps between its marks, so its centre is a mean and needn't be a level. Weight in a distant band can pull a mark far out, and the centre too.", "Densities of states are of both spins, and are converged to about 5%, except beside narrow peaks and in dips. Those at the Fermi level are averaged over about 0.1 eV, so beside a steep edge they take in its tail.", "The rest of the states lies in shells that aren't named, such as most elements' outer s, or in no orbital, as between the atoms. Most metals' empty p shells aren't projected on, so their neighbours' counts and shares take in part of that weight.", "The empty d shell of Ba is projected on for the shares, and not for the counts.", "The d shell of Ba is wide enough to take in part of the neighbours' states, so its weight at the Fermi level can be too high.", "These states are calculated without spin–orbit coupling, which would split Ba 5p and Sn 5p."], "caution": "The crystal's structure or ground state is in some doubt; see the notes after the results.", "structure": {"cell": {"a": 9.454, "b": 17.031, "c": 7.716}, "sites": [["Ba", "4a", 0, 0, 0.25], ["Ba", "8g", 0, 0.2286, 0.25], ["Ba", "8j", 0.1517, 0.4207, 0], ["Sn", "8j", 0.2232, 0.6272, 0]], "relaxed_in": "r²SCAN", "starting_structure": "a calculated one from the Alexandria database"}, "values": {"filled_shells": {"Ba 5p": {"electrons_per_atom": 6.0, "centre_eV": -14.52, "lower_mark_eV": -14.9, "upper_mark_eV": -14.2}, "Sn 5s": {"electrons_per_atom": 1.7, "centre_eV": -6.59, "lower_mark_eV": -6.7, "upper_mark_eV": -6.3}, "Sn 5p": {"electrons_per_atom": 4.3, "centre_eV": -1.26, "lower_mark_eV": -2.0, "upper_mark_eV": -0.7}}, "states_at_the_fermi_level_per_eV_per_atom": 0.17, "mean_states_per_eV_per_atom_in_ranges_from_the_fermi_level": {"−1.5 to 0 eV": 0.95, "−0.3 to 0 eV": 0.6, "0 to 0.3 eV": 0.18, "0 to 1.5 eV": 1.15}, "shares_at_the_fermi_level_percent": {"Ba 5d": 71, "Sn 5p": 14, "Sn 5s": 1, "the rest": 14}, "states_at_the_fermi_level_per_eV_per_atom_of_its_element": {"Ba 5d": 0.17, "Sn 5s": 0.006, "Sn 5p": 0.086}}, "ground_state": {"method": "r²SCAN", "program": "our DFT code", "energy_above_hull_meV_per_atom": 61, "magnetic_order": "antiferromagnetic"}, "notes_on_the_results": {"notes": ["Within 1.5 eV of the Fermi level the density of states, per eV and atom and averaged over about 0.1 eV, is highest (1.71) at +1.10 eV. Within 1.5 eV of the Fermi level it is lowest (0.12) at +0.10 eV.", "The remaining notes are on the crystal's structure and ground state.", "Another structure of this formula, one from Alexandria in space group C2/c, lies 8 meV per atom below the crystal.", "DFT often gives a metal weak moments that the real one lacks, so this one's may not be real."]}, "run_times": {"this_property": ["Our DFT code, r²SCAN single point with density of states, 2 runs (28 atoms, 60 k-points, 252-point k-mesh for the density of states, spin-polarised): 16 to 19 min each on 16 vCPUs (Intel Xeon).", "Of these, the runs added for the analysis of the shells (methods run: r²SCAN) used 5.1 vCPU-hours.", "Of these, the runs added for the analysis of the Fermi level (methods run: r²SCAN) used 4.3 vCPU-hours.", "A calculation may also rest on runs that weren't added for it."]}}